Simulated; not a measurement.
{"formula": "TlBiTe2", "space_group": "R-3m", "property": "point defect", "of": {"defect": "Te on Tl's site"}, "method": {"name": "r²SCAN+rVV10 supercell at one k-point, searched from several starting structures in PBEsol, corrected for its size, and set against HSE06's band edges", "program": "VASP 6.6.1, with our DFT code for the band edges and the permittivity, and pydefect 0.10.1 for the correction"}, "notes": ["Charges from +3 to +1 were calculated, in a supercell of 48 atoms whose images lie 12.2 Å apart. There, at one mean-value k-point, away from Γ, VASP relaxed eleven defect structures with PBEsol, and then, with r²SCAN+rVV10, the best at each charge that the defect held. A relaxation stops, often at its first step in the second functional, once it is predicted to gain under 4 meV more in the first or 8 meV in the second, and that gain is counted. One that runs out of steps may have up to 50 meV left. The size correction (after Kumagai and Oba) uses a static permittivity of 65 to 114 by axis.", "The remaining notes are on the crystal's structure and ground state.", "Without spin–orbit coupling, the gap in r²SCAN+rVV10 of a compound of Pb, Bi or Po can be far wider than the real one, as it is in PbTe and Bi₂Te₃.", "With spin–orbit coupling a gap in r²SCAN+rVV10 is usually too narrow, so it needn't be nearer the real one than the gap without."], "caution": "Some of these results are doubtful; see the notes after them.", "structure": {"cell": {"a": 4.522, "c": 23.504}, "sites": [["Tl", "3a", 0, 0, 0], ["Bi", "3b", 0, 0, 0.5], ["Te", "6c", 0, 0, 0.242]], "relaxed_in": "r²SCAN+rVV10", "starting_structure": "a calculated one from the Materials Project"}, "values": {"host_band_gap_eV": 0.67, "stable_charges": [1, 0], "further_charges_may_be_stable": true, "transition_levels": [{"charges": "+1/0", "above_valence_band_eV": 0.67, "below_conduction_band_eV": 0.0, "kind": "shallow donor"}], "formation_energy_with_fermi_level_at_valence_band_top_eV": {"+3": 1.02, "+2": 0.9, "+1": 0.78, "0": 1.45}, "formation_energy_with_fermi_level_in_mid_gap_eV": 1.11, "growth_for_these_energies": {"favours_the_defect": "most", "chemical_potentials_from_elements_at_0_K_eV": {"Te": 0.0, "Tl": -0.71}, "in_equilibrium_with": ["elemental Te", "solid Bi₂Te₃ from the Materials Project"]}, "opposite_growth": {"chemical_potentials_from_elements_at_0_K_eV": {"Te": -0.56, "Tl": -0.27}, "in_equilibrium_with": ["elemental Bi", "solid Tl₉BiTe₆ from the Materials Project"], "adds_to_formation_energy_eV": 1.0}}, "ground_state": {"method": "r²SCAN+rVV10", "program": "our DFT code", "energy_above_hull_meV_per_atom": 0, "magnetic_order": "none"}, "notes_on_the_results": {"notes": ["Aligned by the mean electrostatic potential, HSE06's valence-band top lies 0.10 eV below r²SCAN+rVV10's, and its conduction-band bottom 0.02 eV above r²SCAN+rVV10's, whose gap is 0.55 eV with the supercell's settings. Spin–orbit coupling is left out, and may narrow that gap by up to about 1 eV. Unless it is said below, a deep level stays put while those edges move, so its depth changes by that edge's shift.", "The level (+1/0) is shallow: no supercell had that charge, and a hydrogen-like model with a calculated band mass of 0.16 free-electron masses binds it by under 0.01 eV.", "At a charge of +1, it has 6 Te at 3.03 to 3.56 Å, where Tl had 6 Te at 3.38 Å.", "At a charge of +3 it or the atoms near it can rearrange, but the best such structure that was found misses being stable by 0.24 eV where it comes nearest: it has 6 Te at 3.06 to 3.25 Å, where Tl had 6 Te at 3.38 Å.", "No run was made at a charge of 0, so a deeper state there isn't ruled out. No run was made at a negative charge, since the search stops where PBEsol shows no level of the defect's own for more electrons, so such a state isn't ruled out.", "At a charge of +2, where it isn't stable, the last carriers may be the band's own, which only so small a cell holds near the defect. Only the nearest neighbours are listed, so longer bonds may be left out."], "on_the_method": {"known_error": "This sort of defect wasn't checked systematically, but donors' levels deeper than 0.1 eV were 0.4 eV from measured ones on average, and anion vacancies' 0.6 eV; formation energies were 0.5 eV off for Schottky and Frenkel pairs, nearly all in halides, and a like calculation of neutral oxygen vacancies was 0.8 eV off."}}, "run_times": {"this_property": ["Our DFT code, r²SCAN single point, 2 runs (4 atoms): 7 s (64 k-points) and 10 s (256 k-points) on 4 vCPUs (AMD EPYC).", "Our DFT code, r²SCAN single point with band energies, 3 runs (4 atoms, 196 k-points): from 5 s (bands at 11 k-points) to 15 s (bands at 98 k-points) on 4 vCPUs (AMD EPYC), summing to 27 s.", "Our DFT code, HSE06 single point with band energies (4 atoms, 108 k-points, bands at 2 k-points): 33 s on 16 vCPUs (AMD EPYC).", "Our DFT code, r²SCAN single point with band energies (4 atoms, 196 k-points, bands at 4 k-points): 8 s on 4 vCPUs (Intel Xeon 6975P-C).", "Our DFT code, r²SCAN DFPT Γ-point phonons, permittivity and Born charges with their ground state (4 atoms, 256 k-points, further k-points of its own for the field's response): 3.3 min on 4 vCPUs (Intel Xeon Platinum 8175M).", "pydefect, finite-size charge corrections, 14 runs: 2 to 3 s each on 4 vCPUs, summing to 33 s.", "Its runs, timed or not, include those on the perfect crystal, and any on an element, but not those behind its hull of competing phases."]}}